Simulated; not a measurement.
{"series": "Ions by the loss of Cl from IrCl2X2, in the gas", "what_changes": "the ligand X", "about": "These values are gathered from the members' own records, and the series may have further members that aren't given here. A pair of members is compared in the methods that have both. The methods disagree on it if two put it in opposite orders, each by more than any stated margin, and it's otherwise too close to tell if one is within that margin. Signs are counted likewise. A percentage is null where the mean size is within the margin. Agreement between methods doesn't show that they're right.", "quantities": [{"quantity": "the threshold at 0 K of dissociative attachment, with the electron on what is lost, in eV", "methods_and_checks": ["A threshold is the least energy that an electron has to bring for the parts at rest, with no barrier or resonance calculated, and a negative one means that the step gives out energy. Single points in PySCF, in a triple-zeta basis with diffuse functions (quadruple zeta for CCSD(T)), on ωB97X-D3(BJ) structures, with a shared spin–orbit shift and, unless the value is vertical, zero-point energy. A member may never have been made. Each ion has the lowest form that any start reached. Other isomers weren't searched for, and may lie lower. Thresholds of attachment aren't checked against measurements."], "members": [{"member": "e⁻ + IrH2Cl2 → IrH2Cl + Cl⁻ (X = H)", "ωB97M-V": -0.21, "PBE0-D3(BJ)": 0.0, "r²SCAN-D4": 0.11, "B2GP-PLYP-D3(BJ)": -0.11, "CCSD(T)": -0.18}, {"member": "e⁻ + IrF2Cl2 → IrF2Cl + Cl⁻ (X = F)", "ωB97M-V": -1.18, "PBE0-D3(BJ)": -0.85, "r²SCAN-D4": -0.54, "B2GP-PLYP-D3(BJ)": -0.97, "CCSD(T)": -1.06}, {"member": "e⁻ + IrCl2Br2 → IrClBr2 + Cl⁻ (X = Br)", "note": "The methods disagree on the spin of IrCl2Br2: the quartet is lower in PBE0-D3(BJ) and r²SCAN-D4, by up to 0.22 eV. The relaxed IrCl2Br2 is taken as the doublet in every method.", "ωB97M-V": -1.4, "PBE0-D3(BJ)": -1.23, "r²SCAN-D4": -1.14, "B2GP-PLYP-D3(BJ)": -1.16, "CCSD(T)": -1.35}], "agreement": {"margin": 0.05, "all methods": {"on_each_member's_sign": {"agree": 2, "disagree": 1}, "on_each_pair's_order": {"agree": 3, "disagree": 0}}, "PBE0-D3(BJ) against ωB97M-V": {"on_each_member's_sign": {"agree": 2, "disagree": 0, "too_close_to_tell": 1}, "on_each_pair's_order": {"agree": 3, "disagree": 0}, "mean_difference": 0.237, "mean_absolute_difference_as_percent_of_the_mean_size": 25.4, "mean_absolute_difference_in_changes_between_members_as_percent_of_their_mean_size": 13.4}, "r²SCAN-D4 against ωB97M-V": {"on_each_member's_sign": {"agree": 2, "disagree": 1}, "on_each_pair's_order": {"agree": 3, "disagree": 0}, "mean_difference": 0.407, "mean_absolute_difference_as_percent_of_the_mean_size": 43.7, "mean_absolute_difference_in_changes_between_members_as_percent_of_their_mean_size": 31.9}, "B2GP-PLYP-D3(BJ) against ωB97M-V": {"on_each_member's_sign": {"agree": 3, "disagree": 0}, "on_each_pair's_order": {"agree": 3, "disagree": 0}, "mean_difference": 0.183, "mean_absolute_difference_as_percent_of_the_mean_size": 19.7, "mean_absolute_difference_in_changes_between_members_as_percent_of_their_mean_size": 11.8}, "CCSD(T) against ωB97M-V": {"on_each_member's_sign": {"agree": 3, "disagree": 0}, "on_each_pair's_order": {"agree": 3, "disagree": 0}, "mean_difference": 0.0667, "mean_absolute_difference_as_percent_of_the_mean_size": 7.2, "mean_absolute_difference_in_changes_between_members_as_percent_of_their_mean_size": 7.6}}}, {"quantity": "the threshold at 0 K of dissociative ionisation, in eV", "methods_and_checks": ["A threshold is the least energy that an electron has to bring for the parts at rest, with no barrier or resonance calculated, and a negative one means that the step gives out energy. Single points in PySCF, in a triple-zeta basis with diffuse functions (quadruple zeta for CCSD(T)), on ωB97X-D3(BJ) structures, with a shared spin–orbit shift and, unless the value is vertical, zero-point energy. A member may never have been made. Each ion has the lowest form that any start reached. Other isomers weren't searched for, and may lie lower. The check that follows covers only the members that are marked as within it. On 16 measured thresholds of dissociative ionisation (of halomethanes, three hydrides and three carbonyls), ωB97M-V is off by a mean of 0.25 eV (2.1%), which passes the limit of 3% that was set beforehand, as do its trends."], "members": [{"member": "e⁻ + IrH2Cl2 → IrH2Cl⁺ + Cl + 2 e⁻ (X = H)", "ωB97M-V": 12.49, "PBE0-D3(BJ)": 12.54, "r²SCAN-D4": 12.64, "B2GP-PLYP-D3(BJ)": 12.46, "CCSD(T)": 12.46}, {"member": "e⁻ + IrF2Cl2 → IrF2Cl⁺ + Cl + 2 e⁻ (X = F)", "note": "The doublet of IrF2Cl⁺ lies too close to its quartet to be sure of its spin.", "ωB97M-V": 12.91, "PBE0-D3(BJ)": 12.97, "r²SCAN-D4": 13.09, "B2GP-PLYP-D3(BJ)": 12.86, "CCSD(T)": 12.92}, {"member": "e⁻ + IrCl2Br2 → IrClBr2⁺ + Cl + 2 e⁻ (X = Br)", "note": "The methods disagree on the spin of IrCl2Br2: the quartet is lower in PBE0-D3(BJ) and r²SCAN-D4, by up to 0.22 eV. The relaxed IrCl2Br2 is taken as the doublet in every method. The methods disagree on the spin of IrClBr2⁺: the doublet is lower in B2GP-PLYP-D3(BJ), by up to 0.04 eV. The relaxed IrClBr2⁺ is taken as the quartet in every method.", "ωB97M-V": 11.61, "PBE0-D3(BJ)": 11.46, "r²SCAN-D4": 11.39, "B2GP-PLYP-D3(BJ)": 11.43, "CCSD(T)": 11.47}], "agreement": {"margin": 0.05, "all methods": {"on_each_member's_sign": {"agree": 3, "disagree": 0}, "on_each_pair's_order": {"agree": 3, "disagree": 0}}, "PBE0-D3(BJ) against ωB97M-V": {"on_each_member's_sign": {"agree": 3, "disagree": 0}, "on_each_pair's_order": {"agree": 3, "disagree": 0}, "mean_difference": -0.0133, "mean_absolute_difference_as_percent_of_the_mean_size": 0.7, "mean_absolute_difference_in_changes_between_members_as_percent_of_their_mean_size": 16.2}, "r²SCAN-D4 against ωB97M-V": {"on_each_member's_sign": {"agree": 3, "disagree": 0}, "on_each_pair's_order": {"agree": 3, "disagree": 0}, "mean_difference": 0.0367, "mean_absolute_difference_as_percent_of_the_mean_size": 1.5, "mean_absolute_difference_in_changes_between_members_as_percent_of_their_mean_size": 30.8}, "B2GP-PLYP-D3(BJ) against ωB97M-V": {"on_each_member's_sign": {"agree": 3, "disagree": 0}, "on_each_pair's_order": {"agree": 3, "disagree": 0}, "mean_difference": -0.0867, "mean_absolute_difference_as_percent_of_the_mean_size": 0.7, "mean_absolute_difference_in_changes_between_members_as_percent_of_their_mean_size": 11.5}, "CCSD(T) against ωB97M-V": {"on_each_member's_sign": {"agree": 3, "disagree": 0}, "on_each_pair's_order": {"agree": 3, "disagree": 0}, "mean_difference": -0.0533, "mean_absolute_difference_as_percent_of_the_mean_size": 0.5, "mean_absolute_difference_in_changes_between_members_as_percent_of_their_mean_size": 11.5}}}, {"quantity": "the threshold at 0 K of dissociative attachment, with the electron on what remains, in eV", "methods_and_checks": ["A threshold is the least energy that an electron has to bring for the parts at rest, with no barrier or resonance calculated, and a negative one means that the step gives out energy. Single points in PySCF, in a triple-zeta basis with diffuse functions (quadruple zeta for CCSD(T)), on ωB97X-D3(BJ) structures, with a shared spin–orbit shift and, unless the value is vertical, zero-point energy. A member may never have been made. Each ion has the lowest form that any start reached. Other isomers weren't searched for, and may lie lower. Thresholds of attachment aren't checked against measurements."], "members": [{"member": "e⁻ + IrH2Cl2 → IrH2Cl⁻ + Cl (X = H)", "ωB97M-V": 0.82, "PBE0-D3(BJ)": 1.06, "r²SCAN-D4": 1.23, "B2GP-PLYP-D3(BJ)": 0.87, "CCSD(T)": 0.8}, {"member": "e⁻ + IrF2Cl2 → IrF2Cl⁻ + Cl (X = F)", "note": "The methods disagree on the spin of IrF2Cl⁻: the quartet is lower in r²SCAN-D4, by up to 0.10 eV. The relaxed IrF2Cl⁻ is taken as the doublet in every method.", "ωB97M-V": -0.79, "PBE0-D3(BJ)": -0.31, "r²SCAN-D4": 0.2, "B2GP-PLYP-D3(BJ)": -0.57, "CCSD(T)": -0.7}, {"member": "e⁻ + IrCl2Br2 → IrClBr2⁻ + Cl (X = Br)", "note": "The methods disagree on the spin of IrCl2Br2: the quartet is lower in PBE0-D3(BJ) and r²SCAN-D4, by up to 0.22 eV. The relaxed IrCl2Br2 is taken as the doublet in every method. The quartet of IrClBr2⁻ lies too close to its doublet to be sure of its spin.", "ωB97M-V": -1.37, "PBE0-D3(BJ)": -0.96, "r²SCAN-D4": -0.65, "B2GP-PLYP-D3(BJ)": -0.97, "CCSD(T)": -1.27}], "agreement": {"margin": 0.05, "all methods": {"on_each_member's_sign": {"agree": 2, "disagree": 1}, "on_each_pair's_order": {"agree": 3, "disagree": 0}}, "PBE0-D3(BJ) against ωB97M-V": {"on_each_member's_sign": {"agree": 3, "disagree": 0}, "on_each_pair's_order": {"agree": 3, "disagree": 0}, "mean_difference": 0.377, "mean_absolute_difference_as_percent_of_the_mean_size": 37.9, "mean_absolute_difference_in_changes_between_members_as_percent_of_their_mean_size": 11.0}, "r²SCAN-D4 against ωB97M-V": {"on_each_member's_sign": {"agree": 2, "disagree": 1}, "on_each_pair's_order": {"agree": 3, "disagree": 0}, "mean_difference": 0.707, "mean_absolute_difference_as_percent_of_the_mean_size": 71.1, "mean_absolute_difference_in_changes_between_members_as_percent_of_their_mean_size": 26.5}, "B2GP-PLYP-D3(BJ) against ωB97M-V": {"on_each_member's_sign": {"agree": 3, "disagree": 0}, "on_each_pair's_order": {"agree": 3, "disagree": 0}, "mean_difference": 0.223, "mean_absolute_difference_as_percent_of_the_mean_size": 22.5, "mean_absolute_difference_in_changes_between_members_as_percent_of_their_mean_size": 16.0}, "CCSD(T) against ωB97M-V": {"on_each_member's_sign": {"agree": 3, "disagree": 0}, "on_each_pair's_order": {"agree": 3, "disagree": 0}, "mean_difference": 0.0567, "mean_absolute_difference_as_percent_of_the_mean_size": 7.0, "mean_absolute_difference_in_changes_between_members_as_percent_of_their_mean_size": 5.5}}}]}